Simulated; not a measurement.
{"material": "amorphous Ti₆₅Hf₃₅ oxide", "nominal_atomic_percent": {"Hf": 11.67, "O": 66.67, "Ti": 21.67}, "how_its_cells_were_made": "The learned potential PET-MAD-S 1.6 cooled 6 melts of about 102 atoms (starting temperature 3700 to 4100 K) at 82 to 90 K/ps, with its pressure corrected to DFT's, to 45% of their starting temperature, and then to 300 K in a few ps. VASP, in r²SCAN+rVV10 without spin, then relaxed each glass's atoms and volume at 0 K. Springs kept the hot anions from pairing. So fast a quench leaves more disorder than a real glass has, and the composition may really crystallise or unmix.", "cell": "Number 3 of 6. One cell's values scatter about the glass's.", "atoms_in_the_cell": {"Hf": 12, "O": 68, "Ti": 22}, "structure": {"method": "A learned potential's quench, last relaxed in r²SCAN+rVV10 by our DFT code.", "cubic_cell_side_angstrom": 10.629, "positions_angstrom": {"Hf": [[2.03, 0.66, 6.15], [4.45, 7.46, 6.53], [9.58, 0.62, 7.39], [1.86, 8.28, 3.92], [6.93, 5.07, 6.74], [2.42, 8.27, 0.71], [5.26, 6.6, 9.72], [10.33, 3.43, 5.5], [2.51, 4.67, 6.38], [10.34, 0.39, 3.69], [9.71, 6.71, 5.97], [6.78, 2.33, 9.06]], "O": [[5.78, 2.04, 3.91], [9.01, 10.48, 1.36], [8.08, 6.71, 7.4], [9.64, 8.43, 10.19], [2.73, 2.88, 0.01], [9.0, 2.33, 4.41], [1.98, 8.84, 9.21], [0.67, 5.27, 5.95], [0.02, 9.11, 3.06], [5.1, 2.41, 7.62], [7.04, 4.21, 8.49], [3.06, 9.35, 6.82], [0.62, 10.11, 7.59], [1.52, 7.08, 2.25], [2.79, 0.98, 8.14], [8.5, 9.65, 6.82], [0.01, 1.1, 5.64], [5.28, 6.65, 2.68], [3.3, 8.97, 2.54], [10.55, 1.64, 2.13], [4.19, 4.1, 2.57], [5.71, 6.16, 5.42], [10.08, 6.68, 3.8], [9.29, 5.39, 9.55], [5.25, 5.97, 7.78], [1.99, 6.6, 10.26], [3.32, 7.22, 4.81], [8.83, 4.86, 5.82], [1.66, 10.33, 4.41], [9.78, 2.76, 7.52], [7.21, 6.5, 10.24], [4.38, 7.7, 0.55], [8.03, 8.08, 1.81], [6.35, 4.17, 0.77], [8.54, 10.09, 4.0], [1.66, 2.85, 6.17], [6.83, 4.64, 3.5], [5.37, 0.04, 8.72], [5.03, 2.26, 10.06], [1.31, 4.59, 1.15], [9.76, 0.51, 9.44], [0.9, 4.51, 8.78], [8.2, 7.76, 4.91], [3.74, 1.44, 5.25], [4.66, 1.7, 1.76], [1.09, 9.88, 0.66], [6.11, 8.64, 6.62], [7.65, 1.05, 7.9], [8.0, 2.42, 2.04], [2.61, 6.67, 7.28], [10.43, 7.35, 7.92], [7.14, 0.83, 10.6], [5.85, 9.05, 3.89], [4.14, 5.05, 10.4], [4.51, 8.17, 8.62], [3.88, 4.13, 4.97], [6.39, 0.32, 5.9], [6.06, 9.63, 1.24], [9.2, 5.22, 1.59], [0.37, 4.12, 3.57], [0.73, 8.05, 5.67], [2.31, 2.12, 2.83], [3.16, 4.08, 8.22], [0.07, 2.58, 10.55], [8.41, 3.08, 10.18], [3.7, 10.24, 10.58], [6.78, 3.26, 5.79], [7.4, 8.82, 9.27]], "Ti": [[7.41, 2.93, 3.71], [8.8, 7.15, 9.03], [5.04, 8.39, 2.34], [8.01, 4.9, 0.3], [1.46, 8.12, 7.39], [3.61, 2.45, 8.78], [9.05, 8.24, 3.28], [7.88, 9.41, 0.51], [2.2, 4.9, 10.05], [9.05, 1.64, 0.8], [0.28, 9.73, 9.75], [3.89, 2.47, 3.57], [7.13, 9.38, 5.08], [10.04, 3.64, 9.12], [5.24, 0.52, 0.49], [1.34, 2.75, 1.36], [4.68, 3.58, 0.88], [5.19, 5.33, 3.86], [0.19, 5.52, 2.51], [6.87, 9.85, 7.84], [3.71, 9.82, 8.72], [5.55, 1.86, 5.86]]}}, "density": {"method": "The volume that VASP's r²SCAN+rVV10 gave after the learned potential's quench.", "known_error": "It was 4% from the measured density (root mean square) in 45 oxide glasses and dense films.", "g_per_cm3": 5.92}, "thermal_conductivity": {"method": "Calculated by the harmonic theory of Allen and Feldman, in r²SCAN+rVV10 without spin, by our plane-wave PAW DFT code. That relaxed the cell's atoms again at its volume, to 0.003 eV/Å, and found its force constants by perturbation theory, at 500 eV and Γ. They were interpolated to 4×4×4 wavevectors, with the long-ranged forces of the Born charges. A mode's diffusivity sums its couplings to the others by the heat flux, and we gave that sum's delta function a Gaussian's standard deviation of 1.2 meV, which is four spacings of the lower half of the modes. The modes have Bose–Einstein statistics, and the structure is frozen at every temperature. Anharmonicity, the long free paths of sound waves, any electrons' heat and a film's interfaces are left out.", "known_error": "It usually reads low, and it failed its check on films. For about 55 bulk oxide glasses at room temperature, it gave a median 0.8 of the measured value, and 0.65 to 1.1 for eight in ten. About a quarter of those were measured as diffusivities, which we multiplied by our own heat capacities. For 19 oxide and nitride films the median was 0.8 too, but that range was 0.5 to 1.6, and it predicted the changes between one laboratory's films no better than assuming none. In–Zn and In–Ga–Zn oxides read 0.45 to 0.75, and no oxide of Hf or Zr could be checked. Other temperatures are nearly unchecked, and the cold values can be much lower still, as Si₃N₄'s was at 100 K.", "at_300_k_w_per_m_k": 0.983, "along_x_y_and_z_at_300_k_w_per_m_k": [1.0, 0.972, 0.976], "by_temperature_w_per_m_k": {"100 K": 0.441, "150 K": 0.64, "200 K": 0.791, "250 K": 0.902, "300 K": 0.983, "400 K": 1.09, "500 K": 1.15, "600 K": 1.18}}, "dielectric_response": {"method": "Perturbation theory in r²SCAN+rVV10 by our DFT code, on a shifted 2×2×2 mesh, with the ions' part from the harmonic modes at Γ. One soft mode can dominate that part in a cell.", "known_error": "These weren't themselves checked against measurements. In 356 oxide cells both constants were a median 2% above those of a method in VASP, whose static constant erred by about 25% against measured oxides. That one was 1.6 to 1.8 times too high for five of nine films with much La or Zr, and only 0.4 to 0.6 of the four highest measured constants, those of Nb₂O₅, SrTa₂O₆, LaLuO₃ and a bismuth borate.", "electronic_dielectric_constant": 5.06, "static_dielectric_constant": 23.6, "mean_born_charges_e": {"Hf": 5.31, "O": -2.58, "Ti": 5.09}}, "run_times": ["r²SCAN+rVV10 relaxation, perturbation theory with a field and Allen–Feldman sums in our DFT code (102 atoms): 727 s on 16 vCPUs (AMD EPYC)."]}